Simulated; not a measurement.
{"formula": "Ba3Rh4Sb4", "space_group": "Immm", "property": "electric field gradients and quadrupole couplings", "method": {"name": "r²SCAN+rVV10", "program": "dft", "known_error": "In our tests on 74 crystals, none a known magnet or with a U, 83 quadrupole couplings lay typically 10% from the measured ones, but small ones can be far off, and in four salts with nearly degenerate d orbitals Fe's Mössbauer splittings were mostly 1.6 to 3 times too large."}, "notes": ["The gradients are for atoms at rest. Vzz is the tensor's principal value of largest size. A coupling is the size of eQVzz/h, for the isotope's tabulated quadrupole moment Q (Stone, IAEA, INDC(NDS)-0833, 2021). A site's number counts its element's sites in the structure's order.", "Spin–orbit coupling is left out, which can move the gradients at and beside Sb. In our tests it moved some heavy elements' by next to nothing, and Bi's in Bi₂Se₃ by over half.", "The gradients are those of the magnetic state, whose order, uneven filling of the orbitals or slight distortion can give a site a gradient or an asymmetry that the structure's symmetry forbids. Where it makes a site's atoms differ, the largest is given. An NQR line leaves out the hyperfine field of that order, which would split it."], "caution": "The crystal's structure or ground state is in some doubt; see the notes after the results.", "values": {"sites": {"Ba1": {"Vzz_1e21_V_per_m2": 2.68, "asymmetry": 0.61, "isotope": "137Ba", "quadrupole_coupling_size_MHz": 15.3, "highest_NQR_line_MHz": 8.1}, "Ba2": {"Vzz_1e21_V_per_m2": -4.37, "asymmetry": 0.51, "isotope": "137Ba", "quadrupole_coupling_size_MHz": 24.9, "highest_NQR_line_MHz": 13.0}, "Rh1": {"Vzz_1e21_V_per_m2": 0.75, "asymmetry": 0.14}, "Rh2": {"Vzz_1e21_V_per_m2": 3.82, "asymmetry": 0.22}, "Sb1": {"Vzz_1e21_V_per_m2": 27.3, "asymmetry": 0.28, "Vzz_axis": "along c", "isotope": "121Sb", "quadrupole_coupling_size_MHz": 358, "highest_NQR_line_MHz": 106}, "Sb2": {"Vzz_1e21_V_per_m2": -7.43, "asymmetry": 0.16, "Vzz_axis": "along c (towards a neighbouring Rh)", "isotope": "121Sb", "quadrupole_coupling_size_MHz": 97.6, "highest_NQR_line_MHz": 29.1}}}, "structure": {"cell": {"a": 4.504, "b": 4.719, "c": 26.771}, "sites": [["Ba", "2a", 0, 0, 0], ["Ba", "4j", 0.5, 0, 0.1475], ["Rh", "4i", 0, 0, 0.248], ["Rh", "4j", 0.5, 0, 0.3961], ["Sb", "4i", 0, 0, 0.4452], ["Sb", "4j", 0.5, 0, 0.299]], "relaxed_in": "r²SCAN+rVV10", "starting_structure": "a calculated one from the Alexandria database"}, "ground_state": {"method": "r²SCAN+rVV10", "program": "dft", "energy_above_hull_meV_per_atom": 80, "magnetic_order": "ferromagnetic", "kind_of_order_is_decided_in_this_method": false}, "notes_on_the_results": {"notes": ["By Löwdin's projections, Sb1's p orbital along the axis of Vzz holds 0.98 electrons, and the two across it 1.26 each on average; Sb2's p orbital along the axis of Vzz holds 1.15 electrons, and the two across it 1.10 each on average. These counts move charge from anions to cations, so they compare only between sites with like neighbours, and to about 0.03 electron. In our tests such counts followed large changes of a gradient, but not always those of about 10%.", "At Ba1, Ba2, Rh1 and Rh2, a coarser mesh of k-points may change the gradient by up to a quarter, or by 0.04 × 10²¹ V/m² where it is small.", "The remaining notes are on the crystal's structure and ground state.", "The magnetic order is undecided, since the lowest states are too close to rank with confidence. DFT often gives a metal weak moments that the real one lacks, so this one's may not be real."]}, "run_times": {"this_property": ["r²SCAN+rVV10 single point with electric field gradients, 2 runs (11 atoms, spin-polarised): 80 s (324 k-points) and 1.8 min (675 k-points) on 16 vCPUs (AMD EPYC).", "r²SCAN+rVV10 single point (11 atoms, 324 k-points, spin-polarised): 88 s on 16 vCPUs (AMD EPYC).", "Together these used 74 vCPU-minutes."]}}